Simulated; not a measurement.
{"formula": "C14H4O6", "space_group": "P2_1/c", "property": "electric field gradients and quadrupole couplings", "method": {"name": "r²SCAN+rVV10", "program": "dft", "known_error": "In our tests on 74 crystals, 83 quadrupole couplings of various elements lay typically 10% from the measured ones, and within 25% four times in five, though small ones can be far off."}, "notes": ["The gradients are for atoms at rest. Vzz is the tensor's principal value of largest size. A coupling is the size of eQVzz/h, for the isotope's tabulated quadrupole moment Q (Stone, IAEA, INDC(NDS)-0833, 2021). A site's number counts its element's sites in the structure's order.", "Our tests had no ²H. Where water or a CH₃, NH₃ or NH₄ group turns, a measured coupling is an average, and can be far smaller."], "caution": "The crystal's structure or ground state is in some doubt; see the notes after the results.", "values": {"sites": {"C1": {"Vzz_1e21_V_per_m2": 2.87, "asymmetry": 0.04}, "C2": {"Vzz_1e21_V_per_m2": -3.82, "asymmetry": 0.54}, "C3": {"Vzz_1e21_V_per_m2": 2.15, "asymmetry": 0.71}, "C4": {"Vzz_1e21_V_per_m2": 2.23, "asymmetry": 0.68}, "C5": {"Vzz_1e21_V_per_m2": -3.89, "asymmetry": 0.48}, "C6": {"Vzz_1e21_V_per_m2": 4.01, "asymmetry": 0.2}, "C7": {"Vzz_1e21_V_per_m2": 3.98, "asymmetry": 0.25}, "H1": {"Vzz_1e21_V_per_m2": 2.8, "asymmetry": 0.04, "isotope": "2H", "quadrupole_coupling_size_MHz": 0.194, "highest_NQR_line_MHz": 0.147}, "H2": {"Vzz_1e21_V_per_m2": 2.73, "asymmetry": 0.03, "isotope": "2H", "quadrupole_coupling_size_MHz": 0.189, "highest_NQR_line_MHz": 0.143}, "O1": {"Vzz_1e21_V_per_m2": 14.8, "asymmetry": 0.07, "Vzz_axis": "at 27° to its shortest bond (to C)", "isotope": "17O", "quadrupole_coupling_size_MHz": 9.17, "highest_NQR_line_MHz": 2.75}, "O2": {"Vzz_1e21_V_per_m2": -15.0, "asymmetry": 0.13, "Vzz_axis": "at 89° to its shortest bond (to C)", "isotope": "17O", "quadrupole_coupling_size_MHz": 9.29, "highest_NQR_line_MHz": 2.78}, "O3": {"Vzz_1e21_V_per_m2": -15.3, "asymmetry": 0.16, "Vzz_axis": "at 89° to its shortest bond (to C)", "isotope": "17O", "quadrupole_coupling_size_MHz": 9.45, "highest_NQR_line_MHz": 2.82}}}, "structure": {"cell": {"a": 7.824, "b": 5.224, "c": 12.257, "beta": 107.52}, "sites": [["C", "4e", 0.0078, 0.103, 0.4643], ["C", "4e", 0.1328, 0.5807, 0.6868], ["C", "4e", 0.1486, 0.7035, 0.1142], ["C", "4e", 0.1793, 0.2024, 0.4739], ["C", "4e", 0.1963, 0.0877, 0.8983], ["C", "4e", 0.3153, 0.6009, 0.1231], ["C", "4e", 0.3306, 0.1037, 0.553], ["H", "4e", 0.4337, 0.6793, 0.1844], ["H", "4e", 0.4602, 0.1877, 0.5609], ["O", "4e", 0.0377, -0.0108, 0.8251], ["O", "4e", 0.2551, 0.0268, 0.2547], ["O", "4e", 0.3329, -0.0102, 0.895]], "relaxed_in": "r²SCAN+rVV10", "starting_structure": "a measured one from the Crystallography Open Database"}, "ground_state": {"method": "r²SCAN+rVV10", "program": "dft", "energy_above_hull_meV_per_atom": 211, "magnetic_order": "none"}, "notes_on_the_results": {"notes": ["By Löwdin's projections, O1's p orbital along the axis of Vzz holds 1.28 electrons, and the two across it 1.70 each on average; O2's p orbital along the axis of Vzz holds 1.80 electrons, and the two across it 1.45 each on average; O3's p orbital along the axis of Vzz holds 1.80 electrons, and the two across it 1.45 each on average. These counts move charge from anions to cations, so they compare only between sites with like neighbours, and to about 0.03 electron. In our tests such counts followed large changes of a gradient, but not always those of about 10%.", "The remaining notes are on the crystal's structure and ground state.", "Its volume ends 5% smaller than in the measured structure from which it began. The calculation leaves out thermal and zero-point expansion.", "In our tests on crystals of molecules, so narrow a gap in r²SCAN+rVV10 was typically 25 to 40% narrower than HSE06's, which may itself be too narrow."]}, "run_times": {"this_property": ["r²SCAN+rVV10 single point with electric field gradients (48 atoms, 105 k-points): 28 s on 16 vCPUs (Intel Xeon).", "r²SCAN+rVV10 single point (48 atoms, 105 k-points): 34 s on 16 vCPUs (Intel Xeon).", "Together these used 17 vCPU-minutes."]}}